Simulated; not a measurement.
{"formula": "CaIn6Sn", "space_group": "P4/mmm", "property": "plasma frequency and Fermi velocity", "method": {"name": "r²SCAN", "program": "The DFT code and BoltzTraP2 26.3.1", "known_error": "In our tests on 28 metals, its plasma frequencies missed the measured ones by 13% in the median and were mostly too high, most of all in the magnets Fe and FeSn, at 1.7 and 2.6 times the measured."}, "notes": ["BoltzTraP2 interpolated the bands from 1595 irreducible k-points. The sums over the Fermi surface are at 300 K, without spin–orbit coupling. The plasma frequency is Drude's, unscreened. All electrons are taken to have one mean free path λ, which isn't calculated. Correlations that make electrons heavier are left out.", "The remaining notes are on the crystal's structure and ground state.", "r²SCAN puts grey tin, the reference for Sn, about 0.1 eV per atom too far below white tin, the metal (against the real difference in Mehl et al., arXiv:2010.07168). So a metal's formation energy can be about 0.1 eV too high for each Sn atom, as our fit to measured intermetallics also finds, with a wide scatter. That changes its energy above the hull only where elemental Sn is a competing phase."], "values": {"plasma_frequency_eV": 6.47, "rms_fermi_velocity_1e5_m_per_s": 9.61, "resistivity_times_mean_free_path_1e-16_ohm_m2": 12.0, "lowest_plasma_frequency_eV": 6.35, "highest_plasma_frequency_eV": 6.72, "resistivity_times_mean_free_path_along_best_axis_1e-16_ohm_m2": 11.3, "resistivity_times_mean_free_path_along_worst_axis_1e-16_ohm_m2": 12.5}, "structure": {"cell": {"a": 6.857, "c": 4.506}, "sites": [["Ca", "1a", 0, 0, 0], ["In", "2f", 0, 0.5, 0], ["In", "4k", 0.2556, 0.2556, 0.5], ["Sn", "1c", 0.5, 0.5, 0]], "relaxed_in": "r²SCAN", "starting_structure": "a calculated one from the Alexandria database"}, "ground_state": {"method": "r²SCAN", "program": "dft", "energy_above_hull_meV_per_atom": 76, "magnetic_order": "none"}, "notes_on_the_results": {"notes": ["The plasma frequency is 6.35 eV in the ab plane and 6.72 along c, with a root mean square of 6.47. On their own k-mesh, these sums have 0.46 states per eV and atom at the Fermi level.", "The resistivity times λ is 12.5 × 10⁻¹⁶ Ω m² in the ab plane and 11.3 along c, with a harmonic mean of 12.0."]}, "run_times": {"this_property": ["r²SCAN single point with band energies, 2 runs (8 atoms, 192 k-points): 17 s (bands at 48 k-points) and 20 s (bands at 110 k-points) on 4 vCPUs (AMD EPYC).", "r²SCAN single point with band energies, 7 runs (8 atoms, 192 k-points): from 9 s (bands at 252 k-points) to 31 s (bands at 1,595 k-points) on 16 vCPUs, summing to 1.7 min.", "BoltzTraP2, band interpolation and Boltzmann transport, 5 runs (8 atoms): from 10 s (7 bands, 48 irreducible k-points) to 33 s (8 bands, 1,595 irreducible k-points) on 4 vCPUs (AMD EPYC), summing to 93 s.", "Together these used 36 vCPU-minutes."]}}